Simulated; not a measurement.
{"formula": "LiGe3P3", "space_group": "Pmc2_1", "property": "elastic stiffness", "method": {"name": "r²SCAN, from the stresses under strains of about 1% with the atoms relaxed, at 0 K", "program": "dft", "known_error": "In our tests of r²SCAN on semiconductors and insulators without moments, the bulk modulus was typically 6% from the measured one (167 crystals), and the shear modulus 4%, mostly too high (57)."}, "notes": ["The constants are the independent ones, in Voigt's notation, with x along a and y in the plane of a and b.", "The first three moduli are a polycrystal's, as Hill's means of Reuss's and Voigt's bounds, and they give the sound speeds and the Debye temperature. The hydrostatic bulk modulus is a single crystal's, in the limit of zero pressure. The minimum conductivity is Cahill's estimate of what vibrations alone would carry in the same solid fully disordered, at high temperature, and isn't the crystal's.", "An elastically stable crystal can still have unstable vibrations.", "The remaining notes are on the crystal's structure and ground state.", "The gap in r²SCAN is typically 20 to 30% too narrow, by our tests."], "caution": "Some of these results are doubtful; see the notes after them.", "values": {"bulk_modulus_GPa": 38.1, "shear_modulus_GPa": 23.6, "young_modulus_GPa": 58.7, "poisson_ratio": 0.24, "elastically_stable": true, "elastic_constants_GPa": {"C11": 146, "C12": 7.8, "C13": 27.0, "C22": 48.3, "C23": 26.9, "C33": 52.5, "C44": 21.2, "C55": 43.8, "C66": 13.2}, "density_g_per_cm3": 3.64, "hydrostatic_bulk_modulus_GPa": 35.1, "bulk_modulus_bounds_GPa": [35.1, 41.1], "shear_modulus_bounds_GPa": [19.3, 27.9], "universal_anisotropy_index": 2.4, "bulk_over_shear_modulus": 1.61, "young_moduli_along_x_y_z_GPa": [131, 34.2, 34.0], "linear_compressibilities_along_x_y_z_per_TPa": [4.37, 14.9, 9.17], "longitudinal_sound_speed_km_per_s": 4.37, "transverse_sound_speed_km_per_s": 2.55, "mean_sound_speed_km_per_s": 2.83, "debye_temperature_K": 306, "minimum_lattice_thermal_conductivity_W_per_m_K": 0.7}, "structure": {"cell": {"a": 3.616, "b": 7.983, "c": 10.037}, "sites": [["Li", "2a", 0, 0.1412, 0], ["Ge", "2a", 0, 0.1863, 0.2817], ["Ge", "2a", 0, 0.4942, 0.359], ["Ge", "2b", 0.5, 0.297, 0.5956], ["P", "2a", 0, 0.2541, 0.737], ["P", "2b", 0.5, 0.1009, 0.4253], ["P", "2b", 0.5, 0.4365, 0.0026]], "relaxed_in": "r²SCAN", "starting_structure": "a calculated one, made by putting other elements into a structure from the Materials Project or the Crystallography Open Database and relaxing it with the learned potential PET-OMat"}, "ground_state": {"method": "r²SCAN", "program": "dft", "energy_above_hull_meV_per_atom": 3, "magnetic_order": "none"}, "notes_on_the_results": {"notes": ["The crystal is so anisotropic that its polycrystal's shear modulus, and what follows from that, is only a rough guide."]}, "run_times": {"this_property": ["r²SCAN relaxation in a fixed cell for the elastic constants, 7 runs (14 atoms, 72 k-points): from 45 s (6 steps) to 3.8 min (7 steps) on 4 vCPUs, summing to 12 min."]}}